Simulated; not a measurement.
{"formula": "Y2C2Se", "space_group": "C2/c", "property": "plasma frequency and Fermi velocity", "method": {"name": "r²SCAN", "program": "The DFT code and BoltzTraP2 26.3.1", "known_error": "In our tests on 28 metals, its plasma frequencies missed the measured ones by 13% in the median and were mostly too high, most of all in the magnets Fe and FeSn, at 1.7 and 2.6 times the measured."}, "notes": ["BoltzTraP2 interpolated the bands from 2471 irreducible k-points. The sums over the Fermi surface are at 300 K, without spin–orbit coupling. The plasma frequency is Drude's, unscreened. All electrons are taken to have one mean free path λ, which isn't calculated. Correlations that make electrons heavier are left out."], "structure": {"cell": {"a": 13.625, "b": 4.021, "c": 6.852, "beta": 102.79}, "sites": [["Y", "8f", 0.144, 0.1863, 0.1405], ["C", "8f", 0.2266, 0.3725, 0.534], ["Se", "4e", 0, 0.7168, 0.25]], "relaxed_in": "r²SCAN", "starting_structure": "a calculated one from the Alexandria database"}, "values": {"plasma_frequency_eV": 1.95, "rms_fermi_velocity_1e5_m_per_s": 3.17, "resistivity_times_mean_free_path_1e-16_ohm_m2": 45.5, "lowest_plasma_frequency_eV": 1.06, "highest_plasma_frequency_eV": 2.49, "resistivity_times_mean_free_path_along_best_axis_1e-16_ohm_m2": 31.0, "resistivity_times_mean_free_path_along_worst_axis_1e-16_ohm_m2": 120}, "ground_state": {"method": "r²SCAN", "program": "dft", "energy_above_hull_meV_per_atom": 33, "magnetic_order": "none"}, "notes_on_the_results": {"notes": ["The plasma frequency is 2.49 eV along b, 2.02 at 13° from c and 1.06 at 13° from the normal to the bc plane, with a root mean square of 1.95. On their own k-mesh, these sums have 0.27 states per eV and atom at the Fermi level.", "The resistivity times λ is 31.0 × 10⁻¹⁶ Ω m² along b, 39.4 at 11° from c and 120 at 11° from the normal to the bc plane, with a harmonic mean of 45.5.", "The remaining notes are on the crystal's structure and ground state.", "The crystal lies 33 meV per atom above another structure of this formula, one from our own calculations in space group C2/m."]}, "run_times": {"this_property": ["r²SCAN single point with band energies, 8 runs (10 atoms, 240 k-points): from 9 s (bands at 121 k-points) to 20 s (bands at 1,235 k-points) on 16 vCPUs (AMD EPYC), summing to 2.1 min.", "BoltzTraP2, band interpolation and Boltzmann transport, 4 runs (10 atoms, 4 bands): from 2 s (121 irreducible k-points) to 30 s (2,471 irreducible k-points) on 4 vCPUs (AMD EPYC), summing to 38 s.", "Together these used 36 vCPU-minutes."]}}